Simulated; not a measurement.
{"formula": "Si0.867Tc0.133C", "space_group": "F-43m", "property": "random alloy", "of": {"alloy": "Si1-xTcxC", "x": 0.133}, "method": {"name": "r²SCAN on a special quasirandom cell of 60 atoms, at 0 K and without the entropy of mixing", "program": "The DFT code, and icet 4.0 for the arrangement", "known_error": "We have no test on such alloys, and in our tests on eight alloys of two metals, the mixing energy missed the measured or fitted one by 17 meV per atom on average, and by 48 in Cu–Au."}, "notes": ["The cell's spins were started in the ferromagnetic order that was found for TcC. No other start was tried, so a lower state may exist, and a real alloy's spins may be disordered. The mixing energy is taken from each end member's own lowest state, which for SiC has no moments.", "In our tests on metals, r²SCAN made strong magnets' moments 14% too large on average, and gave moments to many that have no magnetic order, which can also shift a mixing energy.", "The cell holds only 4 Tc atoms, so it is a rough stand-in for a random alloy.", "The distances are means over each shared site's 4 nearest atoms.", "Technetium has no stable isotope, so this crystal is radioactive."], "values": {"mixing_energy_meV_per_atom": 141.7, "interaction_parameter_eV_per_shared_site": 2.452, "formation_energy_eV_per_atom": -0.06, "net_spin_moment_μB_per_atom": 0.07, "mean_sizes_of_spin_moments_in_atomic_spheres_μB": {"Tc": 0.62}, "density_g_per_cm3": 3.84, "volume_Å3_per_atom": 10.68, "volume_above_vegards_law_percent": 1.0, "mean_nearest_neighbour_distances_Å": {"Si–C": 1.89, "Tc–C": 2.02}}, "structure": {"cell": {"a": 4.404}, "sites": [[{"Si": 0.867, "Tc": 0.133}, "4a", 0, 0, 0], ["C", "4c", 0.25, 0.25, 0.25]], "relaxed_in": "r²SCAN", "starting_structure": "one between the relaxed SiC and TcC, both begun in the structure of SiC, which is a measured one from the Crystallography Open Database"}, "ground_state": {"method": "r²SCAN", "program": "dft", "energy_above_hull_meV_per_atom": 234}, "notes_on_the_results": {"notes": ["The cell has no gap in r²SCAN, so HSE06 wasn't run.", "Among measured and predicted phases the hull is of SiC (P6_3mc), Tc4Si7 (Cm) and C, and lies 92 meV per atom below the end members in this structure, from which the mixing energy is taken.", "The mixing energy takes the end members on the cell's own k-points, and would be 141.6 meV per atom with them on their usual meshes. In our tests on small cells of metals, the k-points left errors of up to 4 meV per atom in the mixing energy.", "The structure is the supercell's average, in SiC's symmetry, and the atoms lie up to 0.24 Å from its sites. A learned potential took the relaxation's first steps, and DFT finished it.", "The formation energy is relative to diamond Si, hcp Tc and graphite."]}, "run_times": {"this_property": ["r²SCAN single point, 2 runs (2 atoms): 6 s (12×12×12 k-mesh) and 9 s (432 k-points, spin-polarised) on 4 vCPUs (Intel Xeon).", "r²SCAN relaxation (2 atoms, 432 k-points, 4 steps): 5 s on 4 vCPUs (Intel Xeon).", "r²SCAN single point with band energies, 4 runs (2 atoms, 432 k-points): from 3 s (bands at 4 k-points) to 6 s (bands at 23 k-points) on 4 vCPUs (Intel Xeon), summing to 19 s.", "The learned potential PET-MAD, first guess at the structure, which DFT may not use (2 atoms): 10 s on 4 vCPUs (AMD EPYC).", "r²SCAN single point, 14 runs: from 3 s (2 atoms, 13×13×13 k-mesh, light settings) to 37 s (2 atoms, 5,400 k-points) on 4 vCPUs, summing to 1.9 min.", "r²SCAN single point, 3 runs (spin-polarised): from 9 s (8 atoms, 1,024 k-points, light settings) to 6.5 min (60 atoms, 180 k-points) on 16 vCPUs (Intel Xeon), summing to 7.1 min.", "r²SCAN relaxation, 6 runs: from 5 s (2 atoms, 11×11×11 k-mesh, spin-polarised, 2 steps) to 31 s (4 atoms, 768 k-points, spin-polarised, 5 steps) on 4 vCPUs, summing to 85 s.", "r²SCAN relaxation, 5 runs: from 10 s (8 atoms, 512 k-points, 5 steps) to 7.4 min (60 atoms, 80 k-points, spin-polarised, 7 steps) on 16 vCPUs (Intel Xeon), summing to 8.6 min.", "r²SCAN single point with band energies, 2 runs (2 atoms, 20×20×20 k-mesh, spin-polarised): 15 s (bands at 22 k-points) and 30 s (bands at 256 k-points) on 4 vCPUs (Intel Xeon).", "The learned potential PET-OMat, relaxations of the shaken end members, with the choice of their supercell (60 atoms): 57 s on 4 vCPUs (Intel Xeon).", "icet and the learned potential PET-OMat, search for a special quasirandom structure, and its relaxation to start DFT from (60 atoms): 20 s on 4 vCPUs (Intel Xeon).", "Together these used 4.6 vCPU-hours.", "Its runs, timed or not, include those on its pure end members."]}}